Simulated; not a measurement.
{"formula": "MgAl2O4", "space_group": "Pnma", "property": "point defect", "of": {"defect": "Be on Al's site", "site": ["Al", "4c", 0.0868, 0.25, 0.8967]}, "method": {"name": "HSE06 supercell at one k-point, with the atoms held where r²SCAN left them after a search in PBEsol, and corrected for its size", "program": "VASP 6.6.1, with our DFT code for the band gap and the permittivities, and pydefect 0.10.1 for the correction", "known_error": "Only two deep acceptors' levels were checked, which were 0.06 and 0.13 eV deeper than measured; it binds localised holes less deeply than our study in r²SCAN, by up to 2 eV in the widest gaps."}, "notes": ["Only the nearest neighbours are listed, so longer bonds may be left out.", "The remaining notes are on the crystal's structure and ground state.", "The measured crystal that matches it was made under high pressure, and may be only metastable at normal pressure.", "A real form can lie above another if it is made at high pressure or temperature. DFT can also misrank two forms, as r²SCAN puts rutile above anatase, and hcp Co above bcc.", "The gap in r²SCAN is typically 20 to 30% too narrow, by our tests."], "caution": "Some of these results are doubtful; see the notes after them.", "structure": {"cell": {"a": 8.661, "b": 2.784, "c": 9.932}, "sites": [["Mg", "4c", 0.2451, 0.25, 0.1524], ["Al", "4c", 0.0585, 0.25, 0.3834], ["Al", "4c", 0.0868, 0.25, 0.8967], ["O", "4c", 0.0883, 0.25, 0.5706], ["O", "4c", 0.2992, 0.25, 0.8315], ["O", "4c", 0.3799, 0.25, 0.5292], ["O", "4c", 0.4638, 0.25, 0.2838]], "relaxed_in": "r²SCAN", "starting_structure": "a measured one from the Crystallography Open Database"}, "values": {"host_band_gap_eV": 7.13, "stable_charges": [0, -1], "further_charges_may_be_stable": true, "transition_levels": [{"charges": "0/-1", "above_valence_band_eV": 1.02, "below_conduction_band_eV": 6.11}]}, "ground_state": {"method": "r²SCAN", "program": "our DFT code", "energy_above_hull_meV_per_atom": 90, "magnetic_order": "none"}, "notes_on_the_results": {"notes": ["Charges from +1 to −1 were calculated, in a supercell of 112 atoms whose images lie 10.3 Å apart. There, at one mean-value k-point, away from Γ, VASP relaxed ten defect structures with PBEsol, and then, with r²SCAN, the best at each charge that the defect held. A relaxation stops, often at its first step in the second functional, once it is predicted to gain under 4 meV more in the first or 8 meV in the second, and that gain is counted. One that runs out of steps may have up to 50 meV left. The size correction (after Kumagai and Oba) uses a static permittivity of 12 to 20 by axis. Of two sites it is on the one that is lowest at a charge of −1, by 0.01 eV in PBEsol. Its other charges were started only there, and on another site its levels may differ.", "VASP then ran HSE06 on two of the defect's structures and on the perfect cell, with the atoms held. Those are the states that were stable in r²SCAN or might become so, and the hybrid hasn't tested any other charge. The valence-band top is the perfect cell's highest level, moved by r²SCAN's step from its k-point to the true top, and the gap of 7.1 eV is HSE06's by our DFT code.", "As the Fermi level rises through the gap, the defect's charge goes from 0 to −1. (0/−1) lies 1.02 eV above the valence-band top and 6.11 eV below the conduction-band bottom. No positive state was found to be stable in the gap (but no starting structure put a second hole into the first one's distortion).", "Counting from the valence-band top, the study from r²SCAN's energies, in the same gap, has (0/−1) at 1.85 eV. That study's energy at a charge of 0 isn't plain r²SCAN's, whose self-interaction tends to spread a carrier. The trapped hole's energy is taken from its orbital, as calculated in the same structure without that carrier.", "At a charge of −1, it has 3 O at 1.61 to 1.68 Å, where Al had 6 O at 1.84 to 1.95 Å (of which 3 O are now 2.30 to 2.38 Å away), and lies 0.5 Å off the site. At a charge of 0, with one unpaired electron and 69% of the atoms' spin on one O, it has 3 O at 1.60 Å, where Al had 6 O at 1.84 to 1.95 Å (of which 3 O are now 2.38 to 2.57 Å away), and lies 0.6 Å off the site.", "With self-interaction taken out, the study in r²SCAN traps a hole 1.85 eV from the valence-band top, at a charge of 0. Methods can differ by half an eV or more on such a carrier, even on one structure.", "HSE06 often makes so wide a gap too narrow, by a few tenths of an eV or, in the widest, by over 2 eV, so levels may lie further from one edge or both than is given, and one just inside the true gap may be missed.", "The remaining notes are on the crystal's structure and ground state.", "The crystal lies 90 meV per atom above another structure of this formula, a measured one (COD 9005807) in space group Fd-3m."]}, "run_times": {"this_property": ["Our DFT code, r²SCAN single point (28 atoms, 40 k-points): 9 s on 4 vCPUs (AMD EPYC).", "Our DFT code, HSE06 single point (28 atoms, 24 k-points): 32 s on 16 vCPUs (AMD EPYC).", "Our DFT code, r²SCAN single point with band energies (28 atoms, 108 k-points, bands at 4 k-points): 39 s on 4 vCPUs (Intel Xeon).", "Our DFT code, r²SCAN DFPT Γ-point phonons, permittivity and Born charges with their ground state (28 atoms, 40 k-points, further k-points of its own for the field's response): 45 s on 16 vCPUs (AMD EPYC).", "pydefect, finite-size charge corrections, 17 runs: 2 to 4 s each on 4 vCPUs, summing to 41 s.", "Its runs, timed or not, include those on the perfect crystal, and the semilocal search for the defect's structures."]}}